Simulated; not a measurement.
{"formula": "CuSe", "space_group": "Cmcm", "property": "plasma frequency and Fermi velocity", "method": {"name": "r²SCAN", "program": "The DFT code and BoltzTraP2 26.3.1", "known_error": "In our tests on 28 metals, its plasma frequencies missed the measured ones by 13% in the median and were mostly too high, most of all in the magnets Fe and FeSn, at 1.7 and 2.6 times the measured."}, "notes": ["BoltzTraP2 interpolated the bands from 414 irreducible k-points. The sums over the Fermi surface are at 300 K, without spin–orbit coupling. The plasma frequency is Drude's, unscreened. All electrons are taken to have one mean free path λ, which isn't calculated. Correlations that make electrons heavier are left out.", "The remaining notes are on the crystal's structure and ground state.", "A real form can lie above another if it is made at high pressure or temperature. DFT can also misrank two forms, as r²SCAN puts rutile above anatase, and hcp Co above bcc."], "values": {"plasma_frequency_eV": 3.21, "rms_fermi_velocity_1e5_m_per_s": 5.04, "resistivity_times_mean_free_path_1e-16_ohm_m2": 24.4, "lowest_plasma_frequency_eV": 1.34, "highest_plasma_frequency_eV": 3.92, "resistivity_times_mean_free_path_along_best_axis_1e-16_ohm_m2": 16.2, "resistivity_times_mean_free_path_along_worst_axis_1e-16_ohm_m2": 132}, "structure": {"cell": {"a": 3.933, "b": 6.993, "c": 17.148}, "sites": [["Cu", "4c", 0, 0.081, 0.25], ["Cu", "8f", 0, 0.1522, 0.6112], ["Se", "4c", 0, 0.7538, 0.25], ["Se", "8f", 0, 0.4857, 0.5699]], "relaxed_in": "r²SCAN", "starting_structure": "a calculated one from the Materials Project"}, "ground_state": {"method": "r²SCAN", "program": "dft", "energy_above_hull_meV_per_atom": 19, "magnetic_order": "none"}, "notes_on_the_results": {"notes": ["The plasma frequency is 3.92 eV along a, 3.71 along b and 1.34 along c, with a root mean square of 3.21.", "The resistivity times λ is 16.2 × 10⁻¹⁶ Ω m² along a, 18.7 along b and 132 along c, with a harmonic mean of 24.4.", "The remaining notes are on the crystal's structure and ground state.", "The crystal lies 19 meV per atom above another structure of this formula, one from our own calculations in space group P-3m1."]}, "run_times": {"this_property": ["r²SCAN single point with band energies, 5 runs (12 atoms, 200 k-points): from 10 s (bands at 86 k-points) to 27 s (bands at 320 k-points) on 16 vCPUs (AMD EPYC), summing to 89 s.", "BoltzTraP2, band interpolation and Boltzmann transport, 3 runs (12 atoms, 12 bands): from 3 s (86 irreducible k-points) to 4 s (414 irreducible k-points) on 4 vCPUs (AMD EPYC), summing to 10 s.", "Together these used 24 vCPU-minutes."]}}